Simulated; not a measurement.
{"material": "amorphous Al₀.₇Ta₀.₃O₁.₈ on Si", "family": "amorphous insulators on silicon, germanium and other cubic channels", "design": {"channel": "Si", "host": "Al", "guest": "Ta", "share": 0.3, "nitrogen": 0}, "what": "one periodic stack of amorphous Al₀.₇Ta₀.₃O₁.₈ and Si(001), with two interfaces", "formula": "Al31Ta13O95Si88", "method": "A stack is periodic, with two abrupt interfaces on Si(001), and has no native oxide, interlayer, hydrogen or fixed charge. The insulator has just enough extra anions to take the electrons of the faces' cut bonds. The insulator was melted and quenched between the faces by the learned potential PET-MAD, with every mass set to 25 u, under restraints that keep the channel whole, its back bonds free of anions, the anions apart and the film unpolarised. Then r²SCAN relaxed it for up to about eight steps at one k-point, with the channel's inner planes held, and lined up the two sides by the potentials at their atoms. The insulator's edges are medians over 6 cells of the glass alone, which PET-MAD quenched and r²SCAN relaxed. They are from PBE0 with 1/ε∞ of exact exchange, in one snapshot of PET-MAD's zero-point and 300 K vibrations. The channel's edges are HSE06's at r²SCAN's lattice, with the valence edge raised as spin–orbit coupling raises r²SCAN's. The code is our DFT code, but for the channel's lattice and spin–orbit shift and the glass's ε∞, which are VASP's.", "check_against_measurements": {"summary": "This method failed its check, against internal photoemission from one group on 12 channels and photoemission from seven groups on silicon. Between channels, a change in the insulator's conduction edge over the channel's valence edge was 0.68 eV off (root mean square), where 0.5 was allowed and predicting no change gives 0.70. A change of insulator was 0.69 eV off for electrons, against 0.64, and 0.87 for holes, against 0.92. Without silica, both were about twice as far off as predicting no change. Against internal photoemission, the conduction edges of insulators other than silica lay 0.5 eV too low on silicon, on average, and 0.5 eV too high on germanium. Barriers for holes were 0.7 eV too high on average, and Al₂O₃'s and HfO₂'s on silicon 0.9 to 2.3 eV too high. Nine of the alloy channels weren't compared, SiGe among them. The channel's gap, which the barrier for electrons subtracts, is unchecked, as are the density, the permittivity and the bonds.", "properties": {}}, "caveats": ["The potential feels no long-range field, and it sets where the ions near the interface end up, and so the interface's dipole. Melting eight pairs again in r²SCAN moved their mean barriers by up to 0.7 eV, and the standard errors leave that out.", "A stack has a gap if r²SCAN gives it over 0.3 eV at its one k-point. The others are averaged in, and the mean is unsound if they are the majority.", "By our own rule, a cell is partly crystallised if its cations' strongest Bragg peak is over half a perfect crystal's. Glassy ones have 0.15 to 0.4 of it, and some lie between.", "The hybrid's gaps of these glasses can miss those of real films by about 2 eV either way. Silica's is 9.9 eV against a measured 8.9 (Afanas'ev and Stesmans, 2000)."], "why_null": "On silicon, melts by this potential put the conduction edges of Al₂O₃, AlN and ZrO₂ 0.9 to 1.7 eV below those from internal photoemission, so such melts' barriers are left null where the cations are mostly Al or mostly Zr.", "against_photoemission": "This very pair wasn't compared. In the check's Al₂O₃ on Si, the insulator's conduction edge over the channel's valence edge is 1.37 eV below the median of 4 series of measurements (whose values span 0.6 eV), and the barrier for holes is 1.87 eV above the median of 6 series of measurements (whose values span 1.0 eV). This design may miss by another amount.", "this_stack": {"electron_barrier_ev": null, "hole_barrier_ev": null, "r2scan_gap_at_one_k_point_ev": 1.192}, "mean_of_all_stacks": {"electron_barrier_ev": null, "hole_barrier_ev": null, "percent_with_a_gap": 90.0}, "partly_crystallised": false, "strongest_bragg_peak_of_the_cations": 0.186, "mean_atom_of_the_channel_faces": {"bonds_to_insulator_anions": 2.0, "bonds_to_insulator_cations": 0.062, "bonds_along_the_face": 0.0, "share_with_under_four_bonds": 0.0}, "largest_force_left_ev_angstrom": 0.079, "quench_ps": 13.8, "structure_from_learned_potential": {"lattice_angstrom": [[10.88, 0.0, 0.0], [0.0, 10.88, 0.0], [0.0, 0.0, 30.997]], "sites_fractional": [["Si", 0.9974, 0.0281, 0.4403], ["Si", 0.2159, 0.2181, 0.4378], ["Si", 0.0315, 0.4978, 0.4399], ["Si", 0.2709, 0.7817, 0.4452], ["Si", 0.5049, 0.9634, 0.4389], ["Si", 0.756, 0.263, 0.4317], ["Si", 0.5277, 0.499, 0.4397], ["Si", 0.7285, 0.7106, 0.4438], ["Si", 0.1321, 0.3681, 0.3915], ["Si", 0.38, 0.1157, 0.4006], ["Si", 0.1185, 0.8773, 0.4005], ["Si", 0.372, 0.6212, 0.403], ["Si", 0.6226, 0.3746, 0.3886], ["Si", 0.8828, 0.1357, 0.3903], ["Si", 0.6383, 0.8589, 0.3944], ["Si", 0.8768, 0.6095, 0.3999], ["Si", 0.0043, 0.2553, 0.3473], ["Si", 0.248, 0.9982, 0.3537], ["Si", 0.9973, 0.7465, 0.355], ["Si", 0.2559, 0.5027, 0.3523], ["Si", 0.4921, 0.2433, 0.3514], ["Si", 0.7516, 0.0001, 0.3515], ["Si", 0.4974, 0.7439, 0.3531], ["Si", 0.7533, 0.5016, 0.3501], ["Si", 0.125, 0.125, 0.3071], ["Si", 0.375, 0.375, 0.3071], ["Si", 0.125, 0.625, 0.3071], ["Si", 0.375, 0.875, 0.3071], ["Si", 0.625, 0.125, 0.3071], ["Si", 0.875, 0.375, 0.3071], ["Si", 0.625, 0.625, 0.3071], ["Si", 0.875, 0.875, 0.3071], ["Si", 0.0, 0.0, 0.2632], ["Si", 0.25, 0.25, 0.2632], ["Si", 0.0, 0.5, 0.2632], ["Si", 0.25, 0.75, 0.2632], ["Si", 0.5, 0.0, 0.2632], ["Si", 0.75, 0.25, 0.2632], ["Si", 0.5, 0.5, 0.2632], ["Si", 0.75, 0.75, 0.2632], ["Si", 0.125, 0.375, 0.2194], ["Si", 0.375, 0.125, 0.2194], ["Si", 0.125, 0.875, 0.2194], ["Si", 0.375, 0.625, 0.2194], ["Si", 0.625, 0.375, 0.2194], ["Si", 0.875, 0.125, 0.2194], ["Si", 0.625, 0.875, 0.2194], ["Si", 0.875, 0.625, 0.2194], ["Si", 0.0, 0.25, 0.1755], ["Si", 0.25, 0.0, 0.1755], ["Si", 0.0, 0.75, 0.1755], ["Si", 0.25, 0.5, 0.1755], ["Si", 0.5, 0.25, 0.1755], ["Si", 0.75, 0.0, 0.1755], ["Si", 0.5, 0.75, 0.1755], ["Si", 0.75, 0.5, 0.1755], ["Si", 0.125, 0.125, 0.1316], ["Si", 0.375, 0.375, 0.1316], ["Si", 0.125, 0.625, 0.1316], ["Si", 0.375, 0.875, 0.1316], ["Si", 0.625, 0.125, 0.1316], ["Si", 0.875, 0.375, 0.1316], ["Si", 0.625, 0.625, 0.1316], ["Si", 0.875, 0.875, 0.1316], ["Si", 0.9932, 0.0027, 0.0863], ["Si", 0.2472, 0.2551, 0.0869], ["Si", 0.0032, 0.499, 0.0882], ["Si", 0.2522, 0.7443, 0.0892], ["Si", 0.502, 0.0005, 0.0901], ["Si", 0.7517, 0.2463, 0.0864], ["Si", 0.4983, 0.4992, 0.0859], ["Si", 0.7498, 0.7513, 0.0869], ["Si", 0.1233, 0.3779, 0.0409], ["Si", 0.3826, 0.1309, 0.0479], ["Si", 0.1185, 0.8646, 0.0489], ["Si", 0.3679, 0.6196, 0.0415], ["Si", 0.6256, 0.3726, 0.0429], ["Si", 0.8688, 0.1216, 0.0377], ["Si", 0.6196, 0.8771, 0.0445], ["Si", 0.8841, 0.6296, 0.0453], ["Si", 0.9753, 0.2766, 0.9975], ["Si", 0.2659, 0.9798, 0.016], ["Si", 0.0232, 0.7324, 0.9978], ["Si", 0.2264, 0.5183, 0.9936], ["Si", 0.5204, 0.2276, 0.999], ["Si", 0.7173, 0.0086, 0.9951], ["Si", 0.4674, 0.7771, 0.0034], ["Si", 0.7756, 0.4864, 0.0054], ["O", 0.5286, 0.0538, 0.8524], ["Al", 0.1836, 0.735, 0.6329], ["O", 0.9149, 0.2286, 0.8617], ["O", 0.7684, 0.7329, 0.6725], ["O", 0.1645, 0.371, 0.636], ["O", 0.7426, 0.1604, 0.5414], ["Al", 0.8514, 0.7988, 0.5361], ["Al", 0.3697, 0.3141, 0.8266], ["O", 0.6414, 0.4186, 0.6556], ["O", 0.5209, 0.7358, 0.9553], ["O", 0.425, 0.2627, 0.8776], ["O", 0.1634, 0.5507, 0.5384], ["O", 0.5789, 0.98, 0.4867], ["O", 0.9316, 0.096, 0.6053], ["Al", 0.9272, 0.3484, 0.8242], ["O", 0.7303, 0.5621, 0.9617], ["Al", 0.7466, 0.0311, 0.4992], ["Ta", 0.1796, 0.5185, 0.8334], ["O", 0.5226, 0.4956, 0.9093], ["O", 0.8529, 0.4249, 0.7106], ["O", 0.3317, 0.4522, 0.8579], ["Al", 0.7706, 0.7827, 0.8378], ["Al", 0.3937, 0.3143, 0.5114], ["O", 0.0418, 0.0456, 0.7678], ["O", 0.1592, 0.6472, 0.8703], ["O", 0.584, 0.8492, 0.7086], ["O", 0.558, 0.7593, 0.6218], ["O", 0.6489, 0.558, 0.7372], ["O", 0.794, 0.7409, 0.586], ["O", 0.7688, 0.9435, 0.5504], ["O", 0.3771, 0.4187, 0.6903], ["O", 0.9895, 0.275, 0.7797], ["O", 0.0385, 0.4382, 0.8487], ["O", 0.7519, 0.9294, 0.9532], ["Al", 0.0853, 0.7874, 0.8719], ["O", 0.4862, 0.6132, 0.6848], ["Al", 0.7757, 0.0837, 0.5951], ["O", 0.5283, 0.9143, 0.5678], ["O", 0.2763, 0.594, 0.6203], ["O", 0.1961, 0.0539, 0.9759], ["Al", 0.7074, 0.9517, 0.6904], ["O", 0.0286, 0.4188, 0.484], ["Al", 0.3085, 0.5511, 0.5658], ["O", 0.6193, 0.8301, 0.8031], ["Ta", 0.2426, 0.0133, 0.92], ["O", 0.835, 0.7202, 0.7885], ["O", 0.3171, 0.395, 0.5503], ["O", 0.0877, 0.2654, 0.5518], ["Al", 0.4792, 0.0256, 0.5302], ["O", 0.7685, 0.7706, 0.4886], ["O", 0.6937, 0.683, 0.8749], ["O", 0.0314, 0.7737, 0.6357], ["O", 0.1078, 0.4906, 0.7088], ["O", 0.8326, 0.9327, 0.7304], ["Al", 0.1489, 0.3883, 0.522], ["O", 0.0779, 0.8147, 0.745], ["O", 0.0984, 0.9871, 0.5518], ["Al", 0.1144, 0.6443, 0.7292], ["Al", 0.8809, 0.0717, 0.7597], ["Al", 0.5886, 0.3255, 0.6139], ["O", 0.6226, 0.6066, 0.4551], ["O", 0.4705, 0.277, 0.9522], ["Al", 0.6057, 0.7178, 0.674], ["O", 0.0272, 0.2425, 0.951], ["O", 0.8944, 0.0009, 0.4771], ["Ta", 0.0861, 0.1253, 0.5849], ["Al", 0.6393, 0.9879, 0.8178], ["O", 0.6887, 0.1584, 0.4625], ["Al", 0.8156, 0.0915, 0.8641], ["Al", 0.6714, 0.8535, 0.5937], ["Ta", 0.6584, 0.2938, 0.5141], ["O", 0.1105, 0.1214, 0.4552], ["O", 0.3586, 0.8778, 0.9933], ["O", 0.1637, 0.2419, 0.7069], ["Al", 0.8869, 0.7022, 0.6327], ["O", 0.7, 0.1673, 0.8962], ["Ta", 0.5183, 0.1743, 0.739], ["O", 0.2291, 0.6923, 0.6893], ["Al", 0.3316, 0.5703, 0.6739], ["Ta", 0.6173, 0.6257, 0.9231], ["Ta", 0.1399, 0.2074, 0.7637], ["Ta", 0.8107, 0.5454, 0.7529], ["Al", 0.2268, 0.8976, 0.5415], ["O", 0.2241, 0.7831, 0.4979], ["O", 0.1518, 0.8759, 0.8297], ["O", 0.2747, 0.8248, 0.5927], ["O", 0.7725, 0.3625, 0.4742], ["Ta", 0.534, 0.1395, 0.9026], ["O", 0.9065, 0.2944, 0.6486], ["O", 0.9618, 0.8043, 0.9588], ["O", 0.3272, 0.0091, 0.5258], ["O", 0.6967, 0.2054, 0.6249], ["O", 0.9231, 0.7913, 0.8735], ["Ta", 0.0148, 0.425, 0.6638], ["O", 0.4345, 0.2813, 0.6215], ["O", 0.3903, 0.1661, 0.7007], ["Al", 0.8774, 0.8883, 0.9194], ["O", 0.615, 0.3195, 0.7246], ["O", 0.5102, 0.3972, 0.4818], ["O", 0.7781, 0.0855, 0.8047], ["O", 0.8192, 0.4515, 0.8026], ["O", 0.8607, 0.1774, 0.7191], ["O", 0.3934, 0.8687, 0.4499], ["O", 0.9987, 0.7547, 0.5313], ["O", 0.2162, 0.1326, 0.6259], ["O", 0.7469, 0.9348, 0.8614], ["O", 0.1739, 0.5994, 0.781], ["O", 0.288, 0.4585, 0.9513], ["Ta", 0.7625, 0.2685, 0.6832], ["O", 0.4132, 0.0203, 0.9242], ["O", 0.1236, 0.6261, 0.9826], ["Al", 0.016, 0.1741, 0.9019], ["O", 0.6308, 0.3841, 0.5629], ["O", 0.4197, 0.6541, 0.5507], ["Al", 0.5488, 0.4632, 0.7006], ["O", 0.9339, 0.034, 0.9023], ["O", 0.1691, 0.1342, 0.887], ["O", 0.7228, 0.963, 0.6328], ["O", 0.4704, 0.2654, 0.7879], ["O", 0.1717, 0.8644, 0.9123], ["O", 0.1069, 0.6238, 0.4523], ["Al", 0.3939, 0.3972, 0.9143], ["Al", 0.9116, 0.7954, 0.7439], ["Al", 0.4369, 0.7798, 0.5838], ["O", 0.652, 0.1056, 0.7008], ["O", 0.8691, 0.3811, 0.9882], ["O", 0.9437, 0.6453, 0.7248], ["O", 0.9454, 0.5482, 0.6327], ["O", 0.3517, 0.8454, 0.7648], ["O", 0.2624, 0.0808, 0.7782], ["Al", 0.1047, 0.6691, 0.5065], ["O", 0.2573, 0.2965, 0.4816], ["O", 0.6103, 0.1139, 0.9789], ["Ta", 0.1969, 0.9176, 0.7758], ["Ta", 0.2962, 0.2667, 0.6576], ["Al", 0.5136, 0.862, 0.7603], ["O", 0.2261, 0.3237, 0.8005], ["O", 0.5413, 0.0234, 0.7699], ["O", 0.4981, 0.194, 0.5247]]}, "structure_after_r2scan": {"lattice_angstrom": [[10.88, 0.0, 0.0], [0.0, 10.88, 0.0], [0.0, 0.0, 30.997]], "sites_fractional": [["Si", 0.9987, 0.03, 0.4395], ["Si", 0.2175, 0.2192, 0.4375], ["Si", 0.0318, 0.4992, 0.4395], ["Si", 0.2724, 0.7829, 0.445], ["Si", 0.505, 0.9646, 0.4389], ["Si", 0.7551, 0.2629, 0.4293], ["Si", 0.5281, 0.5004, 0.4385], ["Si", 0.729, 0.7108, 0.4441], ["Si", 0.1333, 0.3695, 0.3916], ["Si", 0.3811, 0.1166, 0.4011], ["Si", 0.1193, 0.8775, 0.4009], ["Si", 0.3714, 0.6215, 0.4033], ["Si", 0.6215, 0.3756, 0.3874], ["Si", 0.8842, 0.1359, 0.3894], ["Si", 0.6393, 0.8598, 0.3949], ["Si", 0.8765, 0.6092, 0.4005], ["Si", 0.0057, 0.2567, 0.347], ["Si", 0.2482, 0.9985, 0.3539], ["Si", 0.9978, 0.7463, 0.355], ["Si", 0.2566, 0.5032, 0.3519], ["Si", 0.4917, 0.2428, 0.351], ["Si", 0.7515, 0.0001, 0.3513], ["Si", 0.4979, 0.7442, 0.3532], ["Si", 0.7543, 0.5029, 0.3498], ["Si", 0.125, 0.125, 0.3071], ["Si", 0.375, 0.375, 0.3071], ["Si", 0.125, 0.625, 0.3071], ["Si", 0.375, 0.875, 0.3071], ["Si", 0.625, 0.125, 0.3071], ["Si", 0.875, 0.375, 0.3071], ["Si", 0.625, 0.625, 0.3071], ["Si", 0.875, 0.875, 0.3071], ["Si", 0.0, 0.0, 0.2632], ["Si", 0.25, 0.25, 0.2632], ["Si", 0.0, 0.5, 0.2632], ["Si", 0.25, 0.75, 0.2632], ["Si", 0.5, 0.0, 0.2632], ["Si", 0.75, 0.25, 0.2632], ["Si", 0.5, 0.5, 0.2632], ["Si", 0.75, 0.75, 0.2632], ["Si", 0.125, 0.375, 0.2194], ["Si", 0.375, 0.125, 0.2194], ["Si", 0.125, 0.875, 0.2194], ["Si", 0.375, 0.625, 0.2194], ["Si", 0.625, 0.375, 0.2194], ["Si", 0.875, 0.125, 0.2194], ["Si", 0.625, 0.875, 0.2194], ["Si", 0.875, 0.625, 0.2194], ["Si", 0.0, 0.25, 0.1755], ["Si", 0.25, 0.0, 0.1755], ["Si", 0.0, 0.75, 0.1755], ["Si", 0.25, 0.5, 0.1755], ["Si", 0.5, 0.25, 0.1755], ["Si", 0.75, 0.0, 0.1755], ["Si", 0.5, 0.75, 0.1755], ["Si", 0.75, 0.5, 0.1755], ["Si", 0.125, 0.125, 0.1316], ["Si", 0.375, 0.375, 0.1316], ["Si", 0.125, 0.625, 0.1316], ["Si", 0.375, 0.875, 0.1316], ["Si", 0.625, 0.125, 0.1316], ["Si", 0.875, 0.375, 0.1316], ["Si", 0.625, 0.625, 0.1316], ["Si", 0.875, 0.875, 0.1316], ["Si", 0.9926, 0.0035, 0.0861], ["Si", 0.2466, 0.256, 0.0868], ["Si", 0.0012, 0.5014, 0.0876], ["Si", 0.2506, 0.7464, 0.0887], ["Si", 0.5011, 0.002, 0.0894], ["Si", 0.7499, 0.2483, 0.086], ["Si", 0.4971, 0.5008, 0.0858], ["Si", 0.7487, 0.7529, 0.0865], ["Si", 0.1228, 0.3799, 0.0406], ["Si", 0.3811, 0.1329, 0.0466], ["Si", 0.118, 0.8677, 0.0476], ["Si", 0.3681, 0.6227, 0.0407], ["Si", 0.6247, 0.3766, 0.0418], ["Si", 0.868, 0.1241, 0.0373], ["Si", 0.6198, 0.8794, 0.0432], ["Si", 0.8821, 0.6333, 0.0439], ["Si", 0.9738, 0.28, 0.9977], ["Si", 0.266, 0.9816, 0.0139], ["Si", 0.0229, 0.7358, 0.9965], ["Si", 0.2243, 0.5223, 0.9938], ["Si", 0.5195, 0.2314, 0.9983], ["Si", 0.7163, 0.0136, 0.9941], ["Si", 0.4671, 0.7807, 0.0024], ["Si", 0.7749, 0.4894, 0.0036], ["O", 0.5237, 0.073, 0.8489], ["Al", 0.1908, 0.7527, 0.6334], ["O", 0.9122, 0.244, 0.8615], ["O", 0.7959, 0.7575, 0.6797], ["O", 0.1634, 0.3765, 0.6322], ["O", 0.7431, 0.163, 0.5401], ["Al", 0.8516, 0.8022, 0.5365], ["Al", 0.362, 0.3282, 0.8259], ["O", 0.6366, 0.4293, 0.6514], ["O", 0.5235, 0.7395, 0.9546], ["O", 0.4206, 0.2758, 0.8762], ["O", 0.165, 0.5522, 0.5382], ["O", 0.5802, 0.9812, 0.4869], ["O", 0.9319, 0.1041, 0.605], ["Al", 0.9162, 0.359, 0.8217], ["O", 0.73, 0.5632, 0.9592], ["Al", 0.7479, 0.034, 0.4982], ["Ta", 0.1754, 0.5344, 0.8301], ["O", 0.5189, 0.5043, 0.9076], ["O", 0.8621, 0.4364, 0.7092], ["O", 0.3227, 0.4643, 0.857], ["Al", 0.76, 0.7959, 0.8338], ["Al", 0.3951, 0.3152, 0.5115], ["O", 0.0375, 0.0602, 0.763], ["O", 0.1519, 0.66, 0.8677], ["O", 0.5837, 0.8622, 0.7084], ["O", 0.5724, 0.7611, 0.6263], ["O", 0.6581, 0.5882, 0.7226], ["O", 0.7997, 0.7506, 0.5889], ["O", 0.7697, 0.9471, 0.5502], ["O", 0.376, 0.4223, 0.6861], ["O", 0.9773, 0.2778, 0.7784], ["O", 0.0261, 0.4619, 0.8394], ["O", 0.7538, 0.9393, 0.9512], ["Al", 0.0793, 0.8009, 0.8686], ["O", 0.4694, 0.6233, 0.686], ["Al", 0.7768, 0.0917, 0.5938], ["O", 0.5312, 0.9126, 0.5693], ["O", 0.2646, 0.6025, 0.6216], ["O", 0.1962, 0.0566, 0.9738], ["Al", 0.7, 0.9731, 0.6903], ["O", 0.0302, 0.4197, 0.4837], ["Al", 0.3057, 0.5526, 0.5683], ["O", 0.6087, 0.8482, 0.8009], ["Ta", 0.2426, 0.0244, 0.9175], ["O", 0.8189, 0.7316, 0.7817], ["O", 0.3192, 0.3979, 0.5502], ["O", 0.0941, 0.2642, 0.551], ["Al", 0.4835, 0.0265, 0.5312], ["O", 0.7683, 0.7691, 0.4896], ["O", 0.6884, 0.6946, 0.872], ["O", 0.039, 0.7942, 0.6353], ["O", 0.1466, 0.5233, 0.6997], ["O", 0.8229, 0.9539, 0.7297], ["Al", 0.1515, 0.3899, 0.5213], ["O", 0.0635, 0.8319, 0.7388], ["O", 0.1039, 0.987, 0.553], ["Al", 0.1215, 0.6697, 0.7273], ["Al", 0.877, 0.0917, 0.7576], ["Al", 0.5879, 0.3322, 0.6103], ["O", 0.6227, 0.6065, 0.4552], ["O", 0.4691, 0.2827, 0.9512], ["Al", 0.6087, 0.7177, 0.6813], ["O", 0.0259, 0.2452, 0.951], ["O", 0.8961, 0.003, 0.4768], ["Ta", 0.0882, 0.1269, 0.585], ["Al", 0.6356, 0.0068, 0.8149], ["O", 0.6886, 0.1595, 0.4611], ["Al", 0.8131, 0.1039, 0.8622], ["Al", 0.6752, 0.8603, 0.5956], ["Ta", 0.6603, 0.2972, 0.5117], ["O", 0.1111, 0.1239, 0.4549], ["O", 0.3587, 0.8808, 0.9905], ["O", 0.152, 0.2695, 0.7051], ["Al", 0.8987, 0.7203, 0.6335], ["O", 0.6973, 0.1771, 0.8946], ["Ta", 0.5143, 0.1962, 0.7373], ["O", 0.2363, 0.7267, 0.6888], ["Al", 0.3087, 0.5762, 0.6771], ["Ta", 0.6177, 0.6318, 0.921], ["Ta", 0.1341, 0.223, 0.7616], ["Ta", 0.8102, 0.5596, 0.7507], ["Al", 0.2344, 0.9007, 0.5416], ["O", 0.2265, 0.7843, 0.4981], ["O", 0.1393, 0.8864, 0.8246], ["O", 0.2853, 0.8326, 0.5931], ["O", 0.7745, 0.3633, 0.4713], ["Ta", 0.5313, 0.1518, 0.9008], ["O", 0.9087, 0.3162, 0.6452], ["O", 0.964, 0.8076, 0.9564], ["O", 0.3317, 0.0133, 0.5249], ["O", 0.7011, 0.218, 0.6226], ["O", 0.9172, 0.8035, 0.8705], ["Ta", 0.0235, 0.4384, 0.6636], ["O", 0.4359, 0.2812, 0.6189], ["O", 0.3824, 0.1776, 0.7006], ["Al", 0.8798, 0.896, 0.9185], ["O", 0.6148, 0.3414, 0.7229], ["O", 0.5099, 0.3964, 0.4801], ["O", 0.7735, 0.1089, 0.8024], ["O", 0.8033, 0.4571, 0.7983], ["O", 0.8586, 0.1886, 0.7136], ["O", 0.3955, 0.8683, 0.4506], ["O", 0.9981, 0.7551, 0.5319], ["O", 0.2155, 0.1354, 0.6274], ["O", 0.7434, 0.9496, 0.8561], ["O", 0.1829, 0.6185, 0.7783], ["O", 0.2839, 0.4629, 0.9508], ["Ta", 0.7636, 0.2865, 0.6796], ["O", 0.4141, 0.0285, 0.921], ["O", 0.1222, 0.6293, 0.9811], ["Al", 0.0133, 0.1832, 0.901], ["O", 0.6339, 0.3898, 0.56], ["O", 0.4258, 0.6493, 0.5566], ["Al", 0.541, 0.4753, 0.6952], ["O", 0.9315, 0.0428, 0.8992], ["O", 0.1669, 0.1468, 0.8856], ["O", 0.7214, 0.9763, 0.6328], ["O", 0.4623, 0.2879, 0.7856], ["O", 0.1698, 0.8775, 0.9075], ["O", 0.1053, 0.6264, 0.4526], ["Al", 0.3911, 0.4061, 0.9141], ["Al", 0.8919, 0.8029, 0.7311], ["Al", 0.446, 0.7772, 0.5881], ["O", 0.6438, 0.1275, 0.6978], ["O", 0.8688, 0.3844, 0.9868], ["O", 0.9559, 0.6414, 0.7282], ["O", 0.9545, 0.5645, 0.6343], ["O", 0.3424, 0.8674, 0.7616], ["O", 0.2532, 0.0966, 0.7756], ["Al", 0.1052, 0.6712, 0.5069], ["O", 0.2592, 0.2983, 0.4813], ["O", 0.6098, 0.1191, 0.9777], ["Ta", 0.1826, 0.9326, 0.7711], ["Ta", 0.2974, 0.2745, 0.655], ["Al", 0.504, 0.8823, 0.7584], ["O", 0.2184, 0.3388, 0.7988], ["O", 0.5384, 0.0437, 0.7668], ["O", 0.5012, 0.196, 0.5244]]}, "definitions": "The barrier for holes is the channel's valence edge less the insulator's, and that for electrons is the insulator's conduction edge less the channel's. By our own rule, the glass's valence edge passes over one filled level for every 20 anions, which in oxides usually puts it 0.2 to 0.7 eV under the highest, and with nitrogen can put it further. Its conduction edge passes over up to as many empty levels that are spread over fewer than ten atoms.", "run_times": ["r²SCAN and HSE06 on the channel's crystal in our DFT code (8 atoms): 26 s on 16 vCPUs (Intel Xeon).", "melt, quench and vibrations of the glass with PET-MAD, 6 runs (112 atoms): 2,034 to 2,178 s each on 4 vCPUs (AMD EPYC).", "r²SCAN relaxation of the glass in our DFT code, 6 runs (112 atoms): 104 to 454 s each on 16 vCPUs (AMD EPYC, Intel Xeon).", "levels of the glass in our DFT code, once with HSE06 and twice with dielectric-dependent PBE0, 6 runs (112 atoms): 170 to 621 s each on 16 vCPUs (AMD EPYC, Intel Xeon).", "melt and quench of the insulator on the channel with PET-MAD, 10 runs (227 atoms): 922 to 2,918 s each on 16 vCPUs (AMD EPYC).", "r²SCAN relaxation of the stack in our DFT code, 10 runs (227 atoms): 101 to 297 s each on 16 vCPUs (AMD EPYC, Intel Xeon)."]}